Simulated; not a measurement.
{"formula": "Ba2Pd6SnSb", "space_group": "C2/m", "property": "plasma frequency and Fermi velocity", "method": {"name": "r²SCAN", "program": "The DFT code and BoltzTraP2 26.3.1", "known_error": "In our tests on 28 metals, its plasma frequencies missed the measured ones by 13% in the median and were mostly too high, most of all in the magnets Fe and FeSn, at 1.7 and 2.6 times the measured."}, "notes": ["BoltzTraP2 interpolated the bands from 694 irreducible k-points. The sums over the Fermi surface are at 300 K, without spin–orbit coupling. The plasma frequency is Drude's, unscreened. All electrons are taken to have one mean free path λ, which isn't calculated. Correlations that make electrons heavier are left out."], "structure": {"cell": {"a": 12.924, "b": 5.769, "c": 8.765, "beta": 132.64}, "sites": [["Ba", "4i", 0.2496, 0, 0.7912], ["Pd", "4i", 0.2488, 0, 0.388], ["Pd", "8j", 0.0261, 0.2473, 0.2772], ["Sn", "2a", 0, 0, 0], ["Sb", "2d", 0, 0.5, 0.5]], "relaxed_in": "r²SCAN", "starting_structure": "a calculated one from the Alexandria database"}, "values": {"plasma_frequency_eV": 2.66, "rms_fermi_velocity_1e5_m_per_s": 3.97, "resistivity_times_mean_free_path_1e-16_ohm_m2": 29.8, "lowest_plasma_frequency_eV": 2.09, "highest_plasma_frequency_eV": 2.95, "resistivity_times_mean_free_path_along_best_axis_1e-16_ohm_m2": 24.4, "resistivity_times_mean_free_path_along_worst_axis_1e-16_ohm_m2": 44.8}, "ground_state": {"method": "r²SCAN", "program": "dft", "energy_above_hull_meV_per_atom": 39, "magnetic_order": "none"}, "notes_on_the_results": {"notes": ["The plasma frequency is 2.95 eV at 5° from [10−1], 2.85 along b and 2.09 at 24° from [101], with a root mean square of 2.66. On their own k-mesh, these sums have 0.41 states per eV and atom at the Fermi level.", "The resistivity times λ is 24.4 × 10⁻¹⁶ Ω m² at 8° from [10−1], 26.8 along b and 44.8 at 20° from [101], with a harmonic mean of 29.8."]}, "run_times": {"this_property": ["r²SCAN single point with band energies, 5 runs (10 atoms, 180 k-points): from 11 s (bands at 95 k-points) to 32 s (bands at 320 k-points) on 16 vCPUs, summing to 2.0 min.", "BoltzTraP2, band interpolation and Boltzmann transport, 3 runs (10 atoms, 4 bands): from 3 s (95 irreducible k-points) to 3 s (694 irreducible k-points) on 4 vCPUs (AMD EPYC), summing to 9 s.", "Together these used 33 vCPU-minutes."]}}